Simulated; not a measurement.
{"material": "ErPt₃ on ZnO(0001)", "family": "contacts to zinc oxide and gallium oxide", "design": {"semiconductor": "ZnO", "face": "(0001)", "contact": "ErPt3"}, "name": "ErPt₃ on ZnO(0001)", "semiconductor": "ZnO", "semiconductor_face": "(0001)", "contact": "ErPt3", "contact_structure": "relaxed from COD 1524324", "contact_space_group": "Pm-3m", "spin": "none, so any magnetic order is left out", "terminating_element": null, "segregated_element": null, "method": "Periodic cells of alternating semiconductor and contact, each with two interfaces and its own orientation of the contact, which takes the strain. The learned potential PET-MAD chose each cell's endings and arrangement. Our DFT code then relaxed all but the semiconductor's middle in r²SCAN (PAW, 480 eV). That build's own runs of the bulk crystals set its energies and levels against tables of the crystals' lattices, energies of formation and HSE06 band edges. A barrier joins r²SCAN's Fermi level to the bulk's HSE06 band edges through the electrostatic potential in that middle, with spin–orbit coupling in the valence edge. It is the named face's, and the interface energy is the mean of that face's and the opposite one's. The interface energy is against the bulk semiconductor and the strained contact, whose strain energy is the learned potential's, at the chemical potentials given, which are in the middle of any range that is left free, and against the pure element for any added atoms. That with no reservoir has each cell at the potentials that favour it least, of those that the two crystals allow. A relaxation has settled once its forces are under 0.12 eV/Å and the next step promises under 0.03 eV, or once they are under 0.35 eV/Å and two steps have gained under 0.03 eV.", "check_against_measurements": {"summary": "This method failed its comparison with measurements on such contacts. Against published electron barriers of 28 contacts on ZnO and β-Ga₂O₃, it was 0.57 eV off (root mean square), and 0.28 eV too low on average. The difference between two contacts was 0.75 eV off, which is worse than the 0.25 eV of predicting none, as it makes barriers vary with the metal far more than measured ones do. Compounds and interface energies are unchecked. That comparison came before the search was made to favour stoichiometric faces, and a rerun of most of its cases was still worse than predicting none. The calculated gaps of ZnO and β-Ga₂O₃ are only 2.50 and 4.19 eV, against a measured 3.35 (as quoted in Allen's thesis, University of Canterbury, 2008) and 4.88 (as quoted by Mock et al., Physical Review B 96, 245205, 2017), so hole barriers are probably too low. So these values are this method's, and aren't known to be a real contact's.", "properties": {}}, "notes": ["on this polar face the barrier is rough, as the potential's slope in the semiconductor's middle is followed in a straight line to the face", "the 4f electrons of Er are held in the core, as for a trivalent atom", "every interface is clean and at 0 K; the search lets the outer 3 to 4 Å of each crystal mix, which for a reactive metal can take up most or all of the contact, as that may be only 11 Å thick", "the search is short and can miss the lowest arrangement, and the barriers have no image lowering or band bending", "the k-mesh is shifted to leave out the zone's centre, so states at a band's very edge aren't sampled; a negative barrier means that the Fermi level lies in the band, and its size is rough", "VASP supplied the band edges' small steps from the k-mesh to the true extrema, and the spin–orbit shift", "the learned potential was given Y in place of Er", "in choosing the cells, any more or less O than a stoichiometric face has was priced at whichever end of the semiconductor's range of chemical potentials favours it least", "the search could add or remove outer atoms, so the element that meets the contact needn't be the one that usually ends this face"], "caution": "Some of these results are doubtful; see the notes after them.", "electron_barrier_eV": -0.48, "hole_barrier_eV": 2.98, "hse06_band_gap_eV": 2.5, "interface_energy_J_per_m2": -0.66, "interface_energy_with_no_reservoir_J_per_m2": 1.77, "values_are": "means over the cells", "cells_without_a_result": 0, "barrier_standard_error_eV": 0.43, "barrier_standard_error_is": "from these cells' scatter", "chemical_potentials_against_the_elements_eV": {"Zn": -1.64, "O": -1.64, "Er": -2.23, "Pt": -0.74}, "cells": [{"contact_face": "(111)", "contact_strains_percent": [-2.5, -2.5], "area_angstrom2": 27.3, "formula": "Er8O27Pt15Zn26", "electron_barrier_eV": -0.05, "hole_barrier_eV": 2.55, "interface_energy_J_per_m2": -0.62, "rough_electron_barrier_at_the_opposite_face_eV": null, "k_mesh": [6, 6, 1], "largest_force_eV_per_angstrom": 0.039, "relaxation_settled": true, "thickest_mixed_layer_angstrom": 0.2, "contact_atoms": 23, "contact_atoms_over_3.6_angstrom_from_the_semiconductors": 17, "structure_from_the_learned_potential": {"lattice_angstrom": [[0.0, 5.61, 0.0], [-4.858, -2.805, 0.0], [1.513, -1.474, 38.41]], "species": ["Er", "Pt", "Pt", "Pt", "Er", "Pt", "Pt", "Pt", "Er", "Er", "O", "O", "O", "Zn", "Zn", "Zn", "O", "O", "O", "Zn", "Zn", "Zn", "O", "O", "O", "Zn", "Zn", "Zn", "O", "O", "O", "Zn", "Zn", "Zn", "O", "O", "O", "Zn", "Zn", "Zn", "O", "O", "O", "Zn", "Zn", "Zn", "O", "O", "O", "Zn", "Zn", "Zn", "Zn", "O", "O", "Zn", "Zn", "O", "Zn", "O", "O", "Er", "O", "Zn", "Er", "Pt", "Pt", "Pt", "Pt", "Pt", "Er", "Pt", "Pt", "Pt", "Er", "Pt"], "cartesian_positions_angstrom": [[-3.231, 3.736, -17.466], [-0.797, 2.341, -17.495], [-3.236, 0.93, -17.497], [-0.796, 5.132, -17.496], [-4.85, 0.928, -15.065], [-2.401, -0.446, -14.984], [-2.405, 2.301, -14.985], [-0.024, 0.932, -14.983], [-3.232, 3.735, -12.533], [-1.612, 0.93, -12.502], [-4.846, -2.15, -11.143], [-2.67, -0.335, -11.148], [-2.186, 2.475, -11.145], [-1.25, 4.433, -10.081], [-4.827, -0.496, -10.08], [-3.635, 1.678, -10.083], [-1.628, 4.677, -8.16], [-4.854, -0.945, -8.158], [-3.232, 1.877, -8.161], [-3.229, -0.002, -7.506], [-4.86, -2.797, -7.505], [-1.625, 2.796, -7.507], [-3.238, 0.001, -5.542], [-0.0, 0.002, -5.541], [-1.619, 2.805, -5.542], [0.0, 1.871, -4.902], [-1.62, 4.674, -4.902], [-3.24, 1.87, -4.902], [0.0, 1.87, -2.929], [-1.619, 4.675, -2.929], [-3.239, 1.87, -2.929], [-3.239, 0.0, -2.296], [0.0, 0.0, -2.296], [-1.619, 2.805, -2.296], [-3.239, 0.0, -0.316], [0.0, 0.0, -0.316], [-1.619, 2.805, -0.316], [0.0, 1.87, 0.316], [-1.619, 4.675, 0.316], [-3.239, 1.87, 0.316], [0.0, 1.87, 2.296], [-1.619, 4.675, 2.296], [-3.239, 1.87, 2.296], [-3.239, 0.0, 2.929], [0.0, 0.0, 2.929], [-1.619, 2.805, 2.929], [-3.233, -0.004, 4.931], [-0.011, -0.006, 4.928], [-1.622, 2.816, 4.941], [0.003, 1.864, 5.483], [-1.622, 4.682, 5.542], [-3.248, 1.866, 5.486], [-1.624, 2.778, 7.953], [-0.008, 1.866, 7.493], [-3.241, 1.87, 7.498], [0.028, 0.017, 8.142], [-3.276, 0.013, 8.126], [-1.619, 4.669, 7.585], [-3.431, 1.823, 11.088], [-4.773, -2.727, 10.079], [-3.338, 0.062, 10.058], [-1.631, -0.849, 11.024], [-1.635, 2.607, 10.89], [-4.677, -0.944, 11.136], [-1.661, 2.289, 13.531], [-4.104, 0.911, 13.409], [-1.644, -0.51, 13.72], [-4.109, -1.953, 13.425], [-0.92, 0.876, 16.062], [-3.337, 2.272, 15.987], [-3.364, -0.54, 16.011], [-0.913, 3.661, 16.042], [-2.524, 3.665, 18.468], [-0.098, 2.266, 18.483], [-0.092, 5.07, 18.467], [-2.527, 0.863, 18.475]]}, "structure_relaxed_in_r2scan": {"lattice_angstrom": [[0.0, 5.61, 0.0], [-4.858, -2.805, 0.0], [1.514, -1.499, 38.169]], "species": ["Er", "Pt", "Pt", "Pt", "Er", "Pt", "Pt", "Pt", "Er", "Er", "O", "O", "O", "Zn", "Zn", "Zn", "O", "O", "O", "Zn", "Zn", "Zn", "O", "O", "O", "Zn", "Zn", "Zn", "O", "O", "O", "Zn", "Zn", "Zn", "O", "O", "O", "Zn", "Zn", "Zn", "O", "O", "O", "Zn", "Zn", "Zn", "O", "O", "O", "Zn", "Zn", "Zn", "Zn", "O", "O", "Zn", "Zn", "O", "Zn", "O", "O", "Er", "O", "Zn", "Er", "Pt", "Pt", "Pt", "Pt", "Pt", "Er", "Pt", "Pt", "Pt", "Er", "Pt"], "cartesian_positions_angstrom": [[-3.231, 3.732, -17.363], [-0.798, 2.336, -17.405], [-3.229, 0.926, -17.414], [-0.8, 5.136, -17.404], [-4.848, 0.932, -15.03], [-2.405, -0.45, -14.914], [-2.408, 2.308, -14.914], [-0.019, 0.935, -14.914], [-3.231, 3.738, -12.527], [-1.614, 0.931, -12.46], [-4.838, -2.15, -11.129], [-2.671, -0.343, -11.127], [-2.191, 2.484, -11.128], [-1.269, 4.39, -10.093], [-4.783, -0.496, -10.096], [-3.653, 1.71, -10.096], [-1.633, 4.673, -8.154], [-4.848, -0.949, -8.155], [-3.23, 1.883, -8.155], [-3.233, 0.006, -7.52], [-4.864, -2.805, -7.52], [-1.614, 2.796, -7.52], [-3.237, 0.001, -5.542], [-0.001, -0.001, -5.541], [-1.617, 2.803, -5.541], [0.002, 1.87, -4.909], [-1.619, 4.673, -4.909], [-3.238, 1.871, -4.909], [0.0, 1.87, -2.929], [-1.619, 4.675, -2.929], [-3.239, 1.87, -2.929], [-3.239, 0.0, -2.296], [0.0, 0.0, -2.296], [-1.619, 2.805, -2.296], [-3.239, 0.0, -0.316], [0.0, 0.0, -0.316], [-1.619, 2.805, -0.316], [0.0, 1.87, 0.316], [-1.619, 4.675, 0.316], [-3.239, 1.87, 0.316], [0.0, 1.87, 2.296], [-1.619, 4.675, 2.296], [-3.239, 1.87, 2.296], [-3.239, 0.0, 2.929], [0.0, 0.0, 2.929], [-1.619, 2.805, 2.929], [-3.233, -0.004, 4.921], [-0.019, -0.005, 4.919], [-1.626, 2.821, 4.904], [-0.014, 1.876, 5.521], [-1.626, 4.667, 5.598], [-3.238, 1.878, 5.524], [-1.631, 2.757, 8.252], [-0.037, 1.891, 7.496], [-3.231, 1.896, 7.5], [0.021, 0.03, 8.126], [-3.29, 0.03, 8.114], [-1.633, 4.653, 7.606], [-3.379, 1.944, 11.059], [-4.814, -2.672, 10.082], [-3.346, 0.136, 10.068], [-1.659, -0.835, 10.913], [-1.64, 2.717, 10.276], [-4.759, -0.856, 11.083], [-1.64, 2.221, 13.674], [-4.078, 0.83, 13.309], [-1.598, -0.577, 13.606], [-4.06, -2.002, 13.301], [-0.88, 0.831, 16.006], [-3.334, 2.238, 15.945], [-3.333, -0.57, 15.853], [-0.882, 3.637, 15.998], [-2.517, 3.644, 18.351], [-0.08, 2.241, 18.37], [-0.081, 5.044, 18.382], [-2.518, 0.835, 18.351]]}}, {"contact_face": "(100)", "contact_strains_percent": [-2.5, -6.1], "area_angstrom2": 45.4, "formula": "Er14O45Pt28Zn43", "electron_barrier_eV": -0.91, "hole_barrier_eV": 3.41, "interface_energy_J_per_m2": -0.69, "rough_electron_barrier_at_the_opposite_face_eV": null, "k_mesh": [6, 4, 1], "largest_force_eV_per_angstrom": 0.089, "relaxation_settled": true, "thickest_mixed_layer_angstrom": 3.6, "contact_atoms": 42, "contact_atoms_over_3.6_angstrom_from_the_semiconductors": 25, "structure_from_the_learned_potential": {"lattice_angstrom": [[0.0, 5.61, 0.0], [-8.097, -2.805, 0.0], [0.309, -2.644, 39.647]], "species": ["Pt", "Pt", "Pt", "Pt", "Pt", "Pt", "Zn", "Pt", "Er", "Er", "Er", "O", "O", "O", "Zn", "O", "O", "Zn", "Er", "Zn", "Zn", "O", "O", "O", "O", "O", "Zn", "Zn", "Zn", "Zn", "Zn", "O", "O", "O", "O", "O", "Zn", "Zn", "Zn", "Zn", "Zn", "O", "O", "O", "O", "O", "Zn", "Zn", "Zn", "Zn", "Zn", "O", "O", "O", "O", "O", "Zn", "Zn", "Zn", "Zn", "Zn", "O", "O", "O", "O", "O", "Zn", "Zn", "Zn", "Zn", "Zn", "O", "O", "O", "O", "O", "Zn", "Zn", "Zn", "Zn", "Zn", "Zn", "Zn", "O", "O", "O", "O", "Zn", "O", "Zn", "Zn", "O", "O", "O", "Er", "Zn", "Zn", "O", "O", "Zn", "Er", "Pt", "Er", "Er", "Pt", "Pt", "Pt", "Pt", "Pt", "Pt", "Pt", "Pt", "Pt", "Pt", "Pt", "Er", "Er", "Er", "Pt", "Pt", "Pt", "Pt", "Pt", "Pt", "Pt", "Pt", "Pt", "Er", "Er", "Er"], "cartesian_positions_angstrom": [[-1.689, 1.175, -15.499], [-1.691, 4.02, -15.517], [-7.001, -1.582, -15.427], [-4.394, 3.834, -15.393], [-4.346, 1.092, -15.371], [-6.934, 1.338, -15.304], [-0.283, 2.694, -14.013], [-3.069, -0.383, -13.501], [-0.308, 5.582, -13.124], [-2.979, 2.434, -12.793], [-5.744, 0.317, -12.606], [-0.678, 1.946, -12.274], [-4.814, 2.007, -11.595], [-7.518, 1.657, -11.489], [-2.845, -0.681, -11.09], [-6.332, -0.965, -10.773], [-2.447, 3.036, -10.64], [-6.241, 2.696, -10.398], [-0.291, 2.895, -10.244], [-3.423, 1.529, -9.928], [-4.802, -0.451, -9.706], [-6.463, 1.906, -8.504], [-8.125, -0.862, -8.218], [-1.51, 4.601, -8.263], [-3.276, 1.82, -7.995], [-4.894, -0.962, -7.888], [-8.094, -2.766, -7.645], [-1.681, 2.832, -7.442], [-6.54, 0.07, -7.478], [-4.933, 2.729, -7.454], [-3.081, -0.113, -7.476], [-6.498, 0.031, -5.541], [-3.208, -0.022, -5.516], [-4.882, 2.789, -5.509], [0.017, 0.013, -5.646], [-1.62, 2.8, -5.5], [-0.001, 1.849, -4.901], [-4.858, -0.927, -4.917], [-6.513, 1.888, -4.88], [-1.574, 4.681, -4.894], [-3.25, 1.852, -4.897], [0.0, 1.87, -2.929], [-4.858, -0.935, -2.929], [-6.478, 1.87, -2.929], [-1.619, 4.675, -2.929], [-3.239, 1.87, -2.929], [-6.478, 0.0, -2.296], [-3.239, 0.0, -2.296], [-4.858, 2.805, -2.296], [0.0, 0.0, -2.296], [-1.619, 2.805, -2.296], [-6.478, 0.0, -0.316], [-3.239, 0.0, -0.316], [-4.858, 2.805, -0.316], [0.0, 0.0, -0.316], [-1.619, 2.805, -0.316], [0.0, 1.87, 0.316], [-4.858, -0.935, 0.316], [-6.478, 1.87, 0.316], [-1.619, 4.675, 0.316], [-3.239, 1.87, 0.316], [0.0, 1.87, 2.296], [-4.858, -0.935, 2.296], [-6.478, 1.87, 2.296], [-1.619, 4.675, 2.296], [-3.239, 1.87, 2.296], [-6.478, 0.0, 2.929], [-3.239, 0.0, 2.929], [-4.858, 2.805, 2.929], [0.0, 0.0, 2.929], [-1.619, 2.805, 2.929], [-6.457, -0.006, 4.95], [-3.258, -0.005, 4.998], [-4.862, 2.834, 4.947], [0.004, -0.014, 4.901], [-1.637, 2.801, 4.904], [-0.016, 1.858, 5.455], [-4.877, -0.942, 5.562], [-6.479, 1.877, 5.506], [-1.591, 4.656, 5.49], [-3.248, 1.897, 5.51], [-3.164, 0.003, 7.824], [-4.888, 2.671, 8.256], [-0.064, 1.851, 7.411], [-6.478, 1.885, 7.484], [-1.579, 4.643, 7.497], [-3.262, 1.881, 7.528], [-6.64, 0.034, 8.055], [-4.85, -0.943, 7.907], [0.012, 0.033, 8.132], [-1.611, 2.782, 8.168], [-6.792, 0.042, 10.002], [-8.056, -2.654, 10.045], [-1.652, 2.832, 10.084], [-4.891, -0.809, 10.516], [-1.344, 4.588, 10.92], [-6.718, 1.756, 10.993], [-4.95, 2.612, 10.295], [-2.987, 0.094, 10.893], [-3.181, 2.129, 11.175], [-0.15, 1.87, 11.466], [-8.145, 1.657, 13.139], [-5.359, 2.699, 13.459], [-2.848, -0.079, 13.29], [-5.824, -0.157, 13.305], [-2.444, 2.706, 13.498], [-4.036, 1.329, 15.545], [-4.057, 4.156, 15.544], [-6.77, 1.251, 15.514], [-1.327, 4.098, 15.53], [-6.784, -1.518, 15.524], [-1.315, 1.285, 15.531], [-8.091, 2.711, 17.705], [-5.392, -0.065, 17.721], [-2.697, 2.748, 17.717], [-8.093, -0.097, 17.715], [-5.407, 2.732, 17.675], [-2.684, -0.064, 17.689], [-6.736, 1.333, 19.871], [-4.047, 4.126, 19.854], [-1.341, 1.321, 19.861], [-1.34, 4.131, 19.848], [-6.735, -1.478, 19.879], [-4.048, 1.324, 19.856], [-8.094, 2.755, 21.988], [-5.394, -0.082, 22.022], [-2.686, 2.71, 21.936], [-8.077, -0.052, 22.055], [-5.38, 2.733, 22.074], [-2.713, -0.094, 22.036]]}, "structure_relaxed_in_r2scan": {"lattice_angstrom": [[0.0, 5.61, 0.0], [-8.097, -2.805, 0.0], [0.288, -2.624, 39.5]], "species": ["Pt", "Pt", "Pt", "Pt", "Pt", "Pt", "Zn", "Pt", "Er", "Er", "Er", "O", "O", "O", "Zn", "O", "O", "Zn", "Er", "Zn", "Zn", "O", "O", "O", "O", "O", "Zn", "Zn", "Zn", "Zn", "Zn", "O", "O", "O", "O", "O", "Zn", "Zn", "Zn", "Zn", "Zn", "O", "O", "O", "O", "O", "Zn", "Zn", "Zn", "Zn", "Zn", "O", "O", "O", "O", "O", "Zn", "Zn", "Zn", "Zn", "Zn", "O", "O", "O", "O", "O", "Zn", "Zn", "Zn", "Zn", "Zn", "O", "O", "O", "O", "O", "Zn", "Zn", "Zn", "Zn", "Zn", "Zn", "Zn", "O", "O", "O", "O", "Zn", "O", "Zn", "Zn", "O", "O", "O", "Er", "Zn", "Zn", "O", "O", "Zn", "Er", "Pt", "Er", "Er", "Pt", "Pt", "Pt", "Pt", "Pt", "Pt", "Pt", "Pt", "Pt", "Pt", "Pt", "Er", "Er", "Er", "Pt", "Pt", "Pt", "Pt", "Pt", "Pt", "Pt", "Pt", "Pt", "Er", "Er", "Er"], "cartesian_positions_angstrom": [[-1.678, 1.156, -15.426], [-1.657, 4.002, -15.429], [-6.947, -1.642, -15.326], [-4.346, 3.896, -15.356], [-4.346, 1.143, -15.288], [-6.931, 1.282, -15.245], [-0.262, 2.639, -13.944], [-3.054, -0.378, -13.435], [-0.295, 5.542, -13.112], [-2.952, 2.427, -12.756], [-5.701, 0.328, -12.599], [-0.72, 1.846, -12.207], [-4.783, 1.997, -11.546], [-7.501, 1.62, -11.488], [-2.813, -0.684, -11.044], [-6.332, -0.969, -10.802], [-2.418, 3.025, -10.622], [-6.254, 2.693, -10.412], [-0.273, 2.846, -10.308], [-3.45, 1.53, -9.956], [-4.804, -0.489, -9.719], [-6.475, 1.929, -8.496], [-8.141, -0.838, -8.263], [-1.533, 4.631, -8.233], [-3.3, 1.834, -8.01], [-4.924, -0.944, -7.88], [-8.106, -2.742, -7.669], [-1.693, 2.846, -7.478], [-6.57, 0.093, -7.499], [-4.946, 2.743, -7.462], [-3.112, -0.088, -7.489], [-6.51, 0.04, -5.55], [-3.216, -0.015, -5.514], [-4.889, 2.796, -5.506], [0.013, 0.024, -5.65], [-1.626, 2.807, -5.518], [-0.009, 1.86, -4.91], [-4.869, -0.918, -4.927], [-6.519, 1.897, -4.885], [-1.579, 4.686, -4.908], [-3.252, 1.862, -4.906], [0.0, 1.87, -2.929], [-4.858, -0.935, -2.929], [-6.478, 1.87, -2.929], [-1.619, 4.675, -2.929], [-3.239, 1.87, -2.929], [-6.478, 0.0, -2.296], [-3.239, 0.0, -2.296], [-4.858, 2.805, -2.296], [0.0, 0.0, -2.296], [-1.619, 2.805, -2.296], [-6.478, 0.0, -0.316], [-3.239, 0.0, -0.316], [-4.858, 2.805, -0.316], [0.0, 0.0, -0.316], [-1.619, 2.805, -0.316], [0.0, 1.87, 0.316], [-4.858, -0.935, 0.316], [-6.478, 1.87, 0.316], [-1.619, 4.675, 0.316], [-3.239, 1.87, 0.316], [0.0, 1.87, 2.296], [-4.858, -0.935, 2.296], [-6.478, 1.87, 2.296], [-1.619, 4.675, 2.296], [-3.239, 1.87, 2.296], [-6.478, 0.0, 2.929], [-3.239, 0.0, 2.929], [-4.858, 2.805, 2.929], [0.0, 0.0, 2.929], [-1.619, 2.805, 2.929], [-6.458, -0.008, 4.94], [-3.264, -0.008, 4.984], [-4.864, 2.836, 4.938], [-0.002, -0.014, 4.896], [-1.639, 2.802, 4.898], [-0.016, 1.862, 5.469], [-4.88, -0.942, 5.601], [-6.48, 1.876, 5.517], [-1.599, 4.658, 5.508], [-3.25, 1.896, 5.522], [-3.167, 0.01, 7.881], [-4.889, 2.686, 8.256], [-0.056, 1.864, 7.421], [-6.483, 1.886, 7.49], [-1.584, 4.655, 7.511], [-3.257, 1.881, 7.537], [-6.629, 0.037, 8.094], [-4.85, -0.935, 7.868], [0.016, 0.045, 8.158], [-1.607, 2.787, 8.19], [-6.749, 0.034, 10.041], [-8.065, -2.636, 10.07], [-1.643, 2.827, 10.108], [-4.893, -0.846, 10.603], [-1.341, 4.587, 10.964], [-6.708, 1.778, 11.02], [-4.936, 2.618, 10.26], [-3.006, 0.07, 10.917], [-3.201, 2.104, 11.186], [-0.14, 1.885, 11.445], [-8.141, 1.589, 13.142], [-5.388, 2.695, 13.524], [-2.836, -0.061, 13.32], [-5.813, -0.172, 13.284], [-2.472, 2.72, 13.478], [-4.032, 1.34, 15.532], [-4.059, 4.173, 15.518], [-6.775, 1.262, 15.533], [-1.334, 4.089, 15.537], [-6.791, -1.504, 15.53], [-1.305, 1.278, 15.504], [-8.094, 2.705, 17.678], [-5.391, -0.043, 17.677], [-2.701, 2.757, 17.68], [-8.098, -0.103, 17.703], [-5.408, 2.756, 17.657], [-2.682, -0.054, 17.661], [-6.739, 1.346, 19.831], [-4.047, 4.143, 19.815], [-1.339, 1.322, 19.823], [-1.341, 4.134, 19.813], [-6.736, -1.466, 19.847], [-4.048, 1.337, 19.815], [-8.085, 2.756, 21.989], [-5.385, -0.071, 21.975], [-2.682, 2.729, 21.912], [-8.07, -0.043, 21.992], [-5.379, 2.745, 22.01], [-2.703, -0.076, 21.972]]}}], "notes_on_the_results": {"why_null": "Values of rough_electron_barrier_at_the_opposite_face_eV that aren't known to be sound are left out.", "notes": ["at electron barriers under 0.37 eV the Fermi level is inside r²SCAN's own conduction band, whose electrons may hold the barrier up", "in 1 of its 2 cells the two crystals have mixed, so the interface isn't abrupt: the barrier there is that of the mixed layer found, and not of the contact's own crystal and face, and the interface energy includes the heat of that reaction, as far as this thin cell and short search let it go", "the search could add or remove atoms at the chemical potentials given, as if from a reservoir, and the interface energy includes what that gained; had the two crystals been their only source, with pure elements left over, the same cells would give 1.77 J/m², or less if those elements reacted in turn", "the bulk lattices, and any relaxation that isn't's, with its printed forces, are from older builds, which hold a lanthanide's 4f shell in the core by other PAW files: pslibrary's, with an added f projector"]}, "run_times": ["structure search with the learned potential PET-MAD, 2 runs (76 to 130 atoms): 276 to 358 s each on 16 vCPUs (AMD EPYC, Intel Xeon).", "r²SCAN relaxation in our DFT code, 2 runs (76 to 130 atoms): 146 to 162 s each on 16 vCPUs (Intel Xeon).", "r²SCAN single point of a contact's cell in our DFT code (76 atoms): 75 s on 16 vCPUs (AMD EPYC).", "r²SCAN single point of the bulk semiconductor in our DFT code (4 atoms): 3 s on 16 vCPUs (AMD EPYC).", "r²SCAN single points of the bulk references in our DFT code, 5 runs (2 to 4 atoms): 4 to 15 s each on 8 vCPUs (AMD EPYC, Intel Xeon).", "r²SCAN single points of the bulk references in our DFT code (1 atoms): 4 s on 16 vCPUs (AMD EPYC).", "r²SCAN single point of a contact's cell in our DFT code (130 atoms): 67 s on 32 vCPUs (AMD EPYC)."]}